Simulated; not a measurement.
{"material": "amorphous SiO₂/largely crystalline HfO₂ with an oxide layer of 75% Sn and 25% Sr", "family": "dipole layers between amorphous silica and largely crystalline hafnia", "design": {"dopant": "Sr", "codopant": "Sn", "share": 75}, "added_cations_1e14_per_cm2": {"Sn": 5.44, "Sr": 1.81}, "method": "Learned potentials made this structure. NEP89 quenched the two films, and PET-MAD relaxed them, and then, with every mass set to 25 u, melted the middle of the stack at 5000 K, held it at 3200 K for 4.5 ps, cooled it to 1400 K in 9 ps and then to 100 K, and relaxed it. r²SCAN at 500 eV (PAW, Γ point, dipole correction) then relaxed it for up to 12 steps, towards 0.12 eV/Å. Atoms tagged 0 stayed where the potentials put them, and those tagged 2 moved as one body. The undoped stacks' and crystalline oxides' values were calculated beforehand in the DFT code, with the same PAW files. A threshold shift is the vacuum step of a blank, which is the same stack with a layer of HfO₂, less this stack's.", "check_against_measurements": "This method missed its check: for six elements, differences between mean shifts were 0.32 V off, where 0.25 was allowed and predicting no change gives 0.44. That supports a large change's direction, and not its size. The other quantities are unchecked. No measured shift was compared for Sn. Measured with Sr alone, in other stacks: the most negative of five caps of unknown dose (Kirsch et al., Applied Physics Letters, 2008), whose shifts were 0.25 to 0.6 V in size (Sivasubramani et al., VLSI Symposium 2007).", "limits": "There is no silicon channel, gate metal or fixed charge, and the layer was put at the interface by hand. The potentials have no explicit long-range electrostatics. PET-MAD's energies favour large dipoles more than r²SCAN's do, so it probably exaggerates differences between layers. The slab's free faces can set its gap. The melt's height is fixed by an assumed volume for each oxide, which the added thickness mostly repeats.", "note": "This is one small glass. Its step scatters from glass to glass by 0.6 to 1.2 V, depending on the layer, so only the mean of many is a prediction. A state's shares are as the DFT code divides it among the atoms, and another division would give other shares.", "zero_of_the_shifts": "The blank only adds HfO₂ to HfO₂, which should shift nothing, yet its vacuum step lies 0.26 ± 0.05 V from that of the stack with no layer, for an unknown cause. So the zero of these shifts is unsure by about that much, and those from the blank were mostly more negative than the measured ones.", "threshold_shift_of_all_cells_V": {"mean": -0.288, "standard_error": 0.073, "cells": 123, "mean_from_the_stack_with_no_layer": -0.022}, "r2SCAN": {"vacuum_step_hafnia_less_silica_eV": -0.992, "slab_gap_eV": 2.793, "highest_filled_state_shares": {"O": 0.95, "Si": 0.0, "Hf": 0.04, "Sn": 0.0, "Sr": 0.0}, "lowest_empty_state_shares": {"O": 0.6, "Si": 0.04, "Hf": 0.02, "Sn": 0.33, "Sr": 0.01}, "threshold_shift_V": -0.373, "largest_force_left_eV_per_angstrom": 0.063, "dopants": {"Sn": {"effective_coordination_number": 4.52, "oxygen_bond_angstrom": 1.993, "share_of_its_oxygens_on_Si": 0.54, "share_of_its_oxygens_on_Hf": 0.42}, "Sr": {"effective_coordination_number": 5.46, "oxygen_bond_angstrom": 2.57, "share_of_its_oxygens_on_Si": 0.46, "share_of_its_oxygens_on_Hf": 0.38}}, "Si_O_Si_bridges": 40, "oxygens_on_one_Si": 16, "O_O_bonds": 0}, "structure_from_the_learned_potentials": {"cell_angstrom": [10.5, 10.5, 29.0], "elements": "O O O O O Si Si O Si Si Si Si O O O O O O Si O O O Si O Si Si O Si Si O O O O O O Si O O O O Si O O O O Si Si Si O O O Si Si Si O O O O O O O Si O O O Si O O Si Si O O Hf O O O Hf Hf O O O O Hf O O Hf O O Hf O Hf O O O Hf O O O O O Hf Hf O O O O O O O Hf O O O O O O O Hf Hf Hf Hf O O O O O Hf O O Hf Hf O O Hf Hf O O Hf Hf O Hf Hf O O O Sn O O O O O Sr O Sn Sn Sn Sn Sr Sn O O O O O O O", "tags": "0001110111010010110000111011001110100011000101001010110000100111100011111221121121211121112222111222211222222112111211222111222222121121121112211111111111111111111111", "positions_angstrom": [[0.65, 7.372, 8.538], [7.923, 1.244, 8.766], [8.606, 9.774, 5.753], [6.568, 7.349, 16.447], [0.601, 9.384, 10.43], [7.906, 6.836, 9.893], [7.054, 9.508, 6.196], [6.936, 7.538, 10.994], [8.036, 2.827, 9.156], [7.338, 3.098, 14.355], [3.577, 5.791, 7.128], [0.477, 10.488, 11.671], [9.646, 9.429, 8.061], [1.666, 3.479, 5.201], [9.111, 7.905, 10.08], [0.365, 2.667, 7.299], [0.545, 4.876, 9.672], [6.211, 7.524, 13.862], [6.63, 6.561, 6.931], [2.725, 1.775, 6.823], [2.504, 6.864, 6.529], [7.392, 6.573, 8.376], [1.899, 8.871, 13.708], [3.316, 0.585, 10.574], [5.935, 3.638, 11.442], [6.426, 0.661, 8.504], [5.713, 0.261, 9.892], [9.813, 4.49, 10.647], [10.016, 9.482, 6.493], [9.395, 3.806, 5.428], [9.297, 3.04, 10.126], [8.521, 5.441, 10.394], [3.564, 7.266, 16.413], [0.58, 0.2, 6.31], [1.698, 10.116, 12.709], [1.262, 1.297, 7.312], [8.175, 3.65, 7.742], [7.003, 2.709, 5.502], [6.703, 3.197, 10.079], [2.541, 5.432, 11.194], [0.353, 3.848, 6.153], [1.536, 0.612, 8.741], [5.041, 6.431, 7.22], [4.462, 2.979, 11.57], [3.737, 4.37, 6.382], [2.374, 6.054, 12.693], [5.783, 1.675, 5.811], [3.136, 2.977, 5.817], [10.266, 4.628, 12.161], [4.432, 2.27, 5.084], [1.589, 7.491, 12.836], [7.929, 3.869, 6.155], [2.142, 4.682, 9.784], [2.11, 1.497, 10.019], [6.676, 9.743, 7.769], [6.801, 7.912, 6.026], [5.627, 1.62, 7.446], [6.175, 0.134, 5.37], [6.996, 1.788, 15.23], [0.434, 5.36, 6.769], [0.163, 8.031, 6.076], [10.333, 8.583, 9.268], [0.936, 1.456, 11.126], [6.607, 4.4, 15.063], [6.536, 2.881, 12.897], [0.928, 6.899, 6.982], [2.892, 5.455, 8.56], [7.207, 5.324, 6.044], [4.631, 10.247, 10.995], [7.239, 0.372, 16.049], [2.443, 3.065, 9.692], [3.89, 6.326, 13.216], [0.077, 3.056, 17.572], [1.485, 0.023, 21.903], [10.229, 8.128, 23.913], [6.847, 1.183, 20.186], [6.779, 7.641, 18.601], [3.232, 1.44, 22.386], [5.856, 10.093, 15.759], [10.053, 1.106, 20.157], [6.734, 0.07, 23.858], [0.639, 9.405, 17.795], [10.23, 6.688, 22.389], [1.735, 5.084, 13.838], [3.29, 3.904, 20.177], [8.597, 4.897, 19.727], [4.981, 7.803, 22.099], [2.997, 9.243, 19.518], [1.282, 0.02, 19.691], [1.528, 1.539, 18.325], [4.982, 9.276, 23.488], [8.492, 5.274, 21.904], [3.231, 0.07, 23.859], [8.478, 7.8, 22.102], [3.303, 2.494, 18.755], [3.173, 1.133, 20.297], [5.072, 8.85, 18.104], [6.728, 8.129, 23.916], [4.981, 2.554, 22.096], [6.733, 5.319, 23.858], [4.982, 4.025, 23.486], [1.598, 5.161, 19.741], [8.479, 8.864, 18.283], [10.234, 5.319, 23.863], [3.232, 5.321, 23.861], [3.232, 8.13, 23.914], [8.493, 0.023, 21.904], [1.484, 5.273, 21.904], [10.234, 0.068, 23.861], [10.152, 7.715, 18.739], [10.448, 3.983, 19.504], [8.482, 2.551, 22.101], [3.288, 6.459, 20.222], [10.239, 9.092, 20.166], [0.263, 4.335, 16.043], [1.481, 7.801, 22.102], [6.791, 6.407, 20.26], [3.417, 7.561, 18.413], [3.23, 6.69, 22.388], [6.729, 6.69, 22.389], [1.482, 9.275, 23.488], [2.058, 4.005, 17.958], [4.896, 1.184, 18.38], [5.068, 6.341, 18.399], [4.986, 0.027, 21.903], [10.234, 2.878, 23.91], [8.482, 9.274, 23.488], [6.73, 2.88, 23.912], [1.484, 2.551, 22.099], [1.484, 4.024, 23.488], [8.428, 10.292, 19.8], [3.234, 2.879, 23.913], [6.803, 3.891, 20.01], [5.079, 5.0, 19.844], [6.731, 1.441, 22.388], [10.257, 6.364, 20.293], [1.467, 6.737, 18.362], [8.485, 4.025, 23.488], [4.888, 10.216, 19.716], [8.564, 6.34, 18.311], [4.898, 8.405, 15.472], [10.233, 1.438, 22.386], [4.983, 5.276, 21.902], [5.02, 3.645, 18.163], [5.945, 5.211, 11.653], [6.678, 2.436, 18.534], [8.475, 3.395, 18.117], [10.248, 1.556, 16.317], [5.111, 0.222, 12.5], [8.877, 3.289, 14.136], [9.572, 10.428, 12.366], [3.132, 4.761, 15.838], [3.392, 8.983, 14.311], [5.299, 7.066, 12.019], [10.279, 4.662, 14.143], [4.544, 1.917, 13.253], [10.354, 10.155, 16.125], [8.66, 8.452, 12.806], [7.298, 6.222, 15.072], [4.412, 8.638, 11.135], [3.778, 2.666, 14.779], [0.696, 8.938, 14.827], [6.665, 9.14, 20.044], [8.465, 9.932, 15.478], [9.078, 6.337, 14.293], [7.54, 0.782, 17.622]]}, "structure_after_r2SCAN": {"cell_angstrom": [10.5, 10.5, 29.0], "elements": "O O O O O Si Si O Si Si Si Si O O O O O O Si O O O Si O Si Si O Si Si O O O O O O Si O O O O Si O O O O Si Si Si O O O Si Si Si O O O O O O O Si O O O Si O O Si Si O O Hf O O O Hf Hf O O O O Hf O O Hf O O Hf O Hf O O O Hf O O O O O Hf Hf O O O O O O O Hf O O O O O O O Hf Hf Hf Hf O O O O O Hf O O Hf Hf O O Hf Hf O O Hf Hf O Hf Hf O O O Sn O O O O O Sr O Sn Sn Sn Sn Sr Sn O O O O O O O", "tags": "0001110111010010110000111011001110100011000101001010110000100111100011111221121121211121112222111222211222222112111211222111222222121121121112211111111111111111111111", "positions_angstrom": [[0.65, 7.372, 8.538], [7.923, 1.244, 8.766], [8.606, 9.774, 5.753], [6.381, 6.822, 16.056], [0.599, 9.384, 10.4], [7.937, 6.803, 9.864], [7.054, 9.508, 6.196], [6.876, 7.412, 10.906], [8.029, 2.825, 9.145], [7.416, 2.789, 14.119], [3.577, 5.791, 7.128], [0.501, 10.458, 11.664], [9.646, 9.429, 8.061], [1.666, 3.479, 5.201], [9.09, 7.918, 10.083], [0.365, 2.667, 7.299], [0.585, 4.778, 9.543], [6.182, 7.416, 13.617], [6.63, 6.561, 6.931], [2.725, 1.775, 6.823], [2.504, 6.864, 6.529], [7.392, 6.573, 8.376], [1.955, 8.655, 13.492], [3.338, 0.502, 10.551], [5.958, 3.503, 11.45], [6.426, 0.661, 8.504], [5.713, 0.199, 9.862], [9.872, 4.457, 10.556], [10.016, 9.482, 6.493], [9.395, 3.806, 5.428], [9.288, 3.008, 10.122], [8.592, 5.423, 10.335], [3.35, 6.901, 16.015], [0.58, 0.2, 6.31], [1.751, 9.997, 12.623], [1.262, 1.297, 7.312], [8.175, 3.65, 7.742], [7.003, 2.709, 5.502], [6.673, 3.209, 10.018], [2.618, 5.219, 11.148], [0.353, 3.848, 6.153], [1.536, 0.612, 8.741], [5.041, 6.431, 7.22], [4.449, 2.923, 11.548], [3.737, 4.37, 6.382], [2.396, 5.835, 12.64], [5.783, 1.675, 5.811], [3.136, 2.977, 5.817], [10.46, 4.644, 12.016], [4.432, 2.27, 5.084], [1.71, 7.311, 12.574], [7.929, 3.869, 6.155], [2.172, 4.582, 9.722], [2.145, 1.446, 10.011], [6.676, 9.743, 7.769], [6.801, 7.912, 6.026], [5.627, 1.62, 7.446], [6.175, 0.134, 5.37], [7.208, 1.487, 15.034], [0.434, 5.36, 6.769], [0.163, 8.031, 6.076], [10.322, 8.576, 9.264], [1.002, 1.432, 11.147], [6.602, 4.039, 14.846], [6.541, 2.511, 12.726], [0.928, 6.899, 6.982], [2.892, 5.455, 8.56], [7.207, 5.324, 6.044], [4.619, 10.062, 10.88], [7.293, -0.006, 15.724], [2.508, 2.982, 9.61], [3.933, 6.08, 13.142], [-0.089, 2.632, 17.148], [1.29, -0.553, 21.43], [10.034, 7.552, 23.44], [6.621, 0.626, 19.746], [6.614, 7.083, 18.148], [3.037, 0.864, 21.914], [5.894, 9.817, 15.383], [9.87, 0.557, 19.684], [6.539, -0.506, 23.385], [0.488, 8.934, 17.397], [10.035, 6.112, 21.917], [1.751, 4.936, 13.84], [3.1, 3.352, 19.687], [8.404, 4.358, 19.281], [4.786, 7.227, 21.627], [2.851, 8.735, 19.082], [1.102, -0.511, 19.24], [1.348, 1.004, 17.854], [4.787, 8.7, 23.015], [8.298, 4.698, 21.431], [3.036, -0.506, 23.386], [8.283, 7.224, 21.629], [3.115, 1.962, 18.252], [3.01, 0.611, 19.805], [4.884, 8.394, 17.546], [6.533, 7.553, 23.443], [4.786, 1.978, 21.623], [6.538, 4.743, 23.386], [4.787, 3.45, 23.014], [1.415, 4.628, 19.281], [8.291, 8.316, 17.831], [10.039, 4.743, 23.39], [3.037, 4.745, 23.388], [3.037, 7.554, 23.441], [8.298, -0.553, 21.431], [1.289, 4.697, 21.431], [10.039, -0.508, 23.388], [9.961, 7.176, 18.272], [10.278, 3.44, 19.096], [8.287, 1.975, 21.628], [3.098, 5.903, 19.763], [10.054, 8.538, 19.703], [-0.178, 4.117, 15.871], [1.286, 7.225, 21.63], [6.583, 5.843, 19.788], [3.183, 7.071, 17.984], [3.035, 6.114, 21.916], [6.534, 6.114, 21.917], [1.287, 8.7, 23.016], [1.886, 3.508, 17.473], [4.762, 0.687, 17.899], [4.834, 5.832, 17.928], [4.791, -0.549, 21.43], [10.039, 2.303, 23.438], [8.287, 8.698, 23.016], [6.535, 2.304, 23.439], [1.29, 1.975, 21.626], [1.289, 3.449, 23.015], [8.249, 9.758, 19.319], [3.039, 2.303, 23.44], [6.592, 3.346, 19.579], [4.871, 4.472, 19.378], [6.536, 0.865, 21.915], [10.059, 5.82, 19.816], [1.283, 6.23, 17.923], [8.29, 3.449, 23.015], [4.73, 9.721, 19.254], [8.355, 5.81, 17.877], [4.832, 8.13, 15.368], [10.038, 0.862, 21.914], [4.788, 4.7, 21.429], [4.842, 3.151, 17.677], [6.119, 5.038, 11.902], [6.505, 1.923, 18.115], [8.293, 2.885, 17.721], [10.236, 1.243, 15.726], [5.135, -0.054, 12.386], [8.865, 3.177, 13.658], [9.614, 10.419, 12.384], [3.53, 4.429, 15.632], [3.416, 8.798, 14.132], [5.24, 6.906, 11.885], [10.252, 4.558, 13.974], [4.509, 1.632, 13.08], [10.382, 9.845, 15.752], [8.53, 8.475, 12.749], [7.16, 5.884, 14.552], [4.365, 8.455, 10.919], [3.752, 2.25, 14.66], [0.69, 8.577, 14.528], [6.45, 8.596, 19.546], [8.492, 9.542, 15.148], [8.997, 6.19, 14.025], [7.547, 0.287, 17.33]]}, "run_times": ["melt and quench of 2 cells with the learned potential PET-MAD, 64 runs (166 atoms): 2,169 to 5,450 s each on 4 vCPUs (AMD EPYC, Intel Xeon).", "r²SCAN relaxation, 127 runs (166 atoms): 110 to 1,096 s each on 16 vCPUs (AMD EPYC, Intel Xeon).", "HSE06 single point, 4 runs (166 atoms): 696 to 1,161 s each on 16 vCPUs (Intel Xeon)."]}